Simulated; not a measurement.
{"material": "amorphous NbTaO₅ on Si", "family": "amorphous insulators on silicon, germanium and other cubic channels", "design": {"channel": "Si", "host": "Nb", "guest": "Ta", "share": 0.5, "nitrogen": 0}, "what": "one periodic stack of amorphous NbTaO₅ and Si(001), with two interfaces", "formula": "Nb16Ta16O96Si88", "method": "A stack is periodic, with two abrupt interfaces on Si(001), and has no native oxide, interlayer, hydrogen or fixed charge. The insulator has just enough extra anions to take the electrons of the faces' cut bonds. The insulator was melted and quenched between the faces by the learned potential PET-MAD, with every mass set to 25 u, under restraints that keep the channel whole, its back bonds free of anions, the anions apart and the film unpolarised. Then r²SCAN relaxed it for up to about eight steps at one k-point, with the channel's inner planes held, and lined up the two sides by the potentials at their atoms. The insulator's edges are medians over 6 cells of the glass alone, which PET-MAD quenched and r²SCAN relaxed. They are from PBE0 with 1/ε∞ of exact exchange, in one snapshot of PET-MAD's zero-point and 300 K vibrations. The channel's edges are HSE06's at r²SCAN's lattice, with the valence edge raised as spin–orbit coupling raises r²SCAN's. The code is our DFT code, but for the channel's lattice and spin–orbit shift and the glass's ε∞, which are VASP's.", "check_against_measurements": {"summary": "This method failed its check, against internal photoemission from one group on 12 channels and photoemission from seven groups on silicon. Between channels, a change in the insulator's conduction edge over the channel's valence edge was 0.68 eV off (root mean square), where 0.5 was allowed and predicting no change gives 0.70. A change of insulator was 0.69 eV off for electrons, against 0.64, and 0.87 for holes, against 0.92. Without silica, both were about twice as far off as predicting no change. Against internal photoemission, the conduction edges of insulators other than silica lay 0.5 eV too low on silicon, on average, and 0.5 eV too high on germanium. Barriers for holes were 0.7 eV too high on average, and Al₂O₃'s and HfO₂'s on silicon 0.9 to 2.3 eV too high. Nine of the alloy channels weren't compared, SiGe among them. The channel's gap, which the barrier for electrons subtracts, is unchecked, as are the density, the permittivity and the bonds.", "properties": {}}, "caveats": ["The potential feels no long-range field, and it sets where the ions near the interface end up, and so the interface's dipole. Melting eight pairs again in r²SCAN moved their mean barriers by up to 0.7 eV, and the standard errors leave that out.", "A stack has a gap if r²SCAN gives it over 0.3 eV at its one k-point. The others are averaged in, and the mean is unsound if they are the majority.", "By our own rule, a cell is partly crystallised if its cations' strongest Bragg peak is over half a perfect crystal's. Glassy ones have 0.15 to 0.4 of it, and some lie between.", "The hybrid's gaps of these glasses can miss those of real films by about 2 eV either way. Silica's is 9.9 eV against a measured 8.9 (Afanas'ev and Stesmans, 2000)."], "against_photoemission": "This very pair wasn't compared. In the check's Ta₂O₅ on Si, the barrier for holes is 0.53 eV above one group's measured value. This design may miss by another amount.", "this_stack": {"electron_barrier_ev": 0.176, "hole_barrier_ev": 3.797, "r2scan_gap_at_one_k_point_ev": 0.372}, "mean_of_all_stacks": {"electron_barrier_ev": 0.325, "hole_barrier_ev": 3.646, "percent_with_a_gap": 60.0}, "partly_crystallised": false, "strongest_bragg_peak_of_the_cations": 0.41, "mean_atom_of_the_channel_faces": {"bonds_to_insulator_anions": 2.062, "bonds_to_insulator_cations": 0.0, "bonds_along_the_face": 0.0, "share_with_under_four_bonds": 0.0}, "largest_force_left_ev_angstrom": 0.117, "quench_ps": 13.8, "structure_from_learned_potential": {"lattice_angstrom": [[10.88, 0.0, 0.0], [0.0, 10.88, 0.0], [0.0, 0.0, 32.133]], "sites_fractional": [["Si", 0.0176, 0.0309, 0.4182], ["Si", 0.2367, 0.2182, 0.4117], ["Si", 0.9881, 0.4568, 0.4273], ["Si", 0.2507, 0.7732, 0.4255], ["Si", 0.4661, 0.9624, 0.4381], ["Si", 0.7746, 0.2566, 0.4224], ["Si", 0.5227, 0.5204, 0.4214], ["Si", 0.7302, 0.7313, 0.4265], ["Si", 0.1254, 0.372, 0.3781], ["Si", 0.3847, 0.1051, 0.3775], ["Si", 0.1141, 0.8716, 0.3807], ["Si", 0.3704, 0.6296, 0.3842], ["Si", 0.6243, 0.3672, 0.3829], ["Si", 0.8756, 0.1285, 0.3755], ["Si", 0.6199, 0.8812, 0.3857], ["Si", 0.881, 0.6194, 0.3876], ["Si", 0.0011, 0.2522, 0.3354], ["Si", 0.2461, 0.9934, 0.3377], ["Si", 0.9935, 0.7434, 0.34], ["Si", 0.2514, 0.5038, 0.3395], ["Si", 0.4988, 0.2467, 0.339], ["Si", 0.745, 0.997, 0.3393], ["Si", 0.4993, 0.7532, 0.3406], ["Si", 0.7516, 0.4986, 0.3414], ["Si", 0.125, 0.125, 0.2963], ["Si", 0.375, 0.375, 0.2963], ["Si", 0.125, 0.625, 0.2963], ["Si", 0.375, 0.875, 0.2963], ["Si", 0.625, 0.125, 0.2963], ["Si", 0.875, 0.375, 0.2963], ["Si", 0.625, 0.625, 0.2963], ["Si", 0.875, 0.875, 0.2963], ["Si", 0.0, 0.0, 0.2539], ["Si", 0.25, 0.25, 0.2539], ["Si", 0.0, 0.5, 0.2539], ["Si", 0.25, 0.75, 0.2539], ["Si", 0.5, 0.0, 0.2539], ["Si", 0.75, 0.25, 0.2539], ["Si", 0.5, 0.5, 0.2539], ["Si", 0.75, 0.75, 0.2539], ["Si", 0.125, 0.375, 0.2116], ["Si", 0.375, 0.125, 0.2116], ["Si", 0.125, 0.875, 0.2116], ["Si", 0.375, 0.625, 0.2116], ["Si", 0.625, 0.375, 0.2116], ["Si", 0.875, 0.125, 0.2116], ["Si", 0.625, 0.875, 0.2116], ["Si", 0.875, 0.625, 0.2116], ["Si", 0.0, 0.25, 0.1693], ["Si", 0.25, 0.0, 0.1693], ["Si", 0.0, 0.75, 0.1693], ["Si", 0.25, 0.5, 0.1693], ["Si", 0.5, 0.25, 0.1693], ["Si", 0.75, 0.0, 0.1693], ["Si", 0.5, 0.75, 0.1693], ["Si", 0.75, 0.5, 0.1693], ["Si", 0.125, 0.125, 0.127], ["Si", 0.375, 0.375, 0.127], ["Si", 0.125, 0.625, 0.127], ["Si", 0.375, 0.875, 0.127], ["Si", 0.625, 0.125, 0.127], ["Si", 0.875, 0.375, 0.127], ["Si", 0.625, 0.625, 0.127], ["Si", 0.875, 0.875, 0.127], ["Si", 0.9945, 0.0016, 0.0847], ["Si", 0.2484, 0.2527, 0.084], ["Si", 0.9936, 0.502, 0.0856], ["Si", 0.2522, 0.7513, 0.0839], ["Si", 0.4972, 0.9995, 0.0837], ["Si", 0.7476, 0.2548, 0.0835], ["Si", 0.4951, 0.5011, 0.0837], ["Si", 0.7455, 0.7595, 0.0849], ["Si", 0.1121, 0.3732, 0.0436], ["Si", 0.371, 0.1238, 0.0416], ["Si", 0.1221, 0.8776, 0.0439], ["Si", 0.3741, 0.6264, 0.0393], ["Si", 0.6183, 0.3774, 0.0405], ["Si", 0.8718, 0.1278, 0.0413], ["Si", 0.6208, 0.8771, 0.0392], ["Si", 0.8725, 0.6353, 0.0451], ["Si", 0.0166, 0.2266, 0.9975], ["Si", 0.2242, 0.0169, 0.0005], ["Si", 0.0199, 0.7331, 0.0018], ["Si", 0.214, 0.5201, 0.0043], ["Si", 0.5125, 0.2276, 0.9986], ["Si", 0.7254, 0.0286, 0.9987], ["Si", 0.5212, 0.7294, 0.9955], ["Si", 0.7312, 0.5301, 0.0047], ["O", 0.4272, 0.6239, 0.6203], ["O", 0.8391, 0.8431, 0.7824], ["O", 0.2483, 0.4334, 0.9656], ["O", 0.3197, 0.6913, 0.7967], ["O", 0.1531, 0.0871, 0.6017], ["O", 0.8929, 0.9264, 0.6269], ["O", 0.2421, 0.33, 0.526], ["O", 0.1278, 0.1272, 0.4301], ["O", 0.6882, 0.6098, 0.6376], ["O", 0.1031, 0.4177, 0.8145], ["O", 0.8197, 0.2787, 0.8744], ["O", 0.4784, 0.4161, 0.5849], ["Nb", 0.751, 0.7411, 0.8287], ["O", 0.3325, 0.8955, 0.434], ["O", 0.2234, 0.3964, 0.6326], ["O", 0.5246, 0.8606, 0.4726], ["O", 0.0172, 0.1896, 0.8428], ["O", 0.9724, 0.7943, 0.9571], ["Ta", 0.2838, 0.0101, 0.5772], ["O", 0.216, 0.2436, 0.9051], ["O", 0.7433, 0.768, 0.567], ["Nb", 0.5328, 0.2274, 0.5877], ["O", 0.4645, 0.9041, 0.7118], ["O", 0.3078, 0.0267, 0.8889], ["O", 0.4319, 0.5872, 0.8462], ["O", 0.883, 0.7198, 0.7005], ["O", 0.3281, 0.1616, 0.7516], ["Ta", 0.1976, 0.7102, 0.5305], ["Ta", 0.9373, 0.8378, 0.7366], ["Ta", 0.5737, 0.7002, 0.6002], ["O", 0.8621, 0.4338, 0.6248], ["O", 0.2289, 0.1687, 0.67], ["O", 0.4407, 0.2717, 0.9573], ["O", 0.9069, 0.4327, 0.5392], ["Ta", 0.9042, 0.8188, 0.5811], ["Nb", 0.9437, 0.3362, 0.8339], ["O", 0.1182, 0.6272, 0.9882], ["Nb", 0.0914, 0.4137, 0.529], ["O", 0.5149, 0.8088, 0.5568], ["O", 0.844, 0.8359, 0.8734], ["Nb", 0.8458, 0.5812, 0.6567], ["O", 0.3804, 0.9826, 0.6268], ["O", 0.7897, 0.9827, 0.9541], ["O", 0.4412, 0.4204, 0.6858], ["O", 0.0385, 0.7615, 0.5462], ["Nb", 0.5458, 0.5139, 0.8891], ["O", 0.7553, 0.7746, 0.4752], ["O", 0.2457, 0.1823, 0.823], ["Ta", 0.167, 0.1084, 0.8684], ["O", 0.1114, 0.6731, 0.8285], ["Nb", 0.8654, 0.3204, 0.5797], ["O", 0.0624, 0.466, 0.4721], ["O", 0.4801, 0.4803, 0.4681], ["O", 0.0307, 0.3154, 0.6796], ["Ta", 0.6371, 0.8392, 0.5155], ["O", 0.6961, 0.2877, 0.5751], ["Ta", 0.334, 0.3637, 0.9198], ["O", 0.4662, 0.3623, 0.8776], ["Ta", 0.1047, 0.2446, 0.6345], ["O", 0.7014, 0.9917, 0.681], ["O", 0.8192, 0.2045, 0.7028], ["Ta", 0.3682, 0.8786, 0.912], ["O", 0.9069, 0.1971, 0.5322], ["O", 0.4223, 0.2614, 0.633], ["O", 0.6213, 0.1295, 0.9846], ["Nb", 0.383, 0.4535, 0.6341], ["O", 0.2518, 0.3575, 0.7249], ["O", 0.8743, 0.3624, 0.4368], ["Ta", 0.3578, 0.1927, 0.5018], ["Nb", 0.914, 0.3225, 0.7278], ["O", 0.2768, 0.938, 0.962], ["Nb", 0.44, 0.0164, 0.7587], ["O", 0.9377, 0.6768, 0.6197], ["O", 0.9536, 0.2714, 0.9541], ["O", 0.6207, 0.6813, 0.8662], ["O", 0.03, 0.0202, 0.9065], ["O", 0.6293, 0.6212, 0.4311], ["Ta", 0.4724, 0.4873, 0.5265], ["O", 0.4909, 0.2976, 0.5227], ["O", 0.3631, 0.9055, 0.7997], ["O", 0.3464, 0.6031, 0.5301], ["O", 0.2453, 0.4878, 0.8846], ["Nb", 0.3581, 0.2481, 0.696], ["O", 0.0529, 0.2524, 0.7576], ["O", 0.9681, 0.4544, 0.8831], ["O", 0.6345, 0.6326, 0.9857], ["O", 0.0989, 0.8187, 0.7558], ["O", 0.4903, 0.1282, 0.6995], ["O", 0.5744, 0.0552, 0.782], ["Nb", 0.2119, 0.2988, 0.7792], ["O", 0.949, 0.9884, 0.7075], ["O", 0.5968, 0.5874, 0.5441], ["O", 0.2629, 0.8414, 0.5615], ["O", 0.1376, 0.5554, 0.554], ["O", 0.7479, 0.1694, 0.4627], ["Nb", 0.8583, 0.3849, 0.919], ["O", 0.4553, 0.0826, 0.469], ["Nb", 0.1869, 0.8142, 0.8082], ["O", 0.5796, 0.8307, 0.6365], ["O", 0.8207, 0.6041, 0.8178], ["O", 0.9461, 0.0036, 0.4621], ["O", 0.6806, 0.0017, 0.5208], ["O", 0.9225, 0.1784, 0.6249], ["Ta", 0.8413, 0.0705, 0.5035], ["O", 0.1219, 0.1219, 0.9872], ["O", 0.704, 0.4661, 0.9041], ["O", 0.8688, 0.4794, 0.7068], ["Ta", 0.4666, 0.7597, 0.8313], ["O", 0.5019, 0.8832, 0.8734], ["O", 0.2434, 0.0725, 0.521], ["Ta", 0.5239, 0.9816, 0.6625], ["O", 0.6015, 0.1044, 0.62], ["O", 0.1987, 0.7312, 0.4724], ["Nb", 0.2457, 0.5446, 0.8314], ["O", 0.0596, 0.3188, 0.5816], ["O", 0.5982, 0.7725, 0.7946], ["Nb", 0.8468, 0.0576, 0.6655], ["O", 0.9005, 0.9515, 0.5434], ["O", 0.3223, 0.4258, 0.798], ["O", 0.4525, 0.5261, 0.9345], ["O", 0.4284, 0.1102, 0.5594], ["O", 0.3065, 0.2735, 0.4525], ["O", 0.4695, 0.7886, 0.9528], ["O", 0.85, 0.3472, 0.7844], ["Ta", 0.9103, 0.9112, 0.92], ["O", 0.1309, 0.953, 0.8348], ["O", 0.8242, 0.4711, 0.9713], ["O", 0.2908, 0.7751, 0.8748]]}, "structure_after_r2scan": {"lattice_angstrom": [[10.88, 0.0, 0.0], [0.0, 10.88, 0.0], [0.0, 0.0, 32.133]], "sites_fractional": [["Si", 0.0191, 0.0307, 0.4168], ["Si", 0.2358, 0.2178, 0.4118], ["Si", 0.9946, 0.4571, 0.4269], ["Si", 0.2574, 0.7771, 0.4228], ["Si", 0.4725, 0.9691, 0.4321], ["Si", 0.78, 0.2613, 0.4215], ["Si", 0.525, 0.5227, 0.4209], ["Si", 0.7333, 0.7285, 0.4256], ["Si", 0.1289, 0.3721, 0.3781], ["Si", 0.3856, 0.1071, 0.378], ["Si", 0.1161, 0.8726, 0.3798], ["Si", 0.3736, 0.6301, 0.3835], ["Si", 0.626, 0.3685, 0.3833], ["Si", 0.8767, 0.1295, 0.3751], ["Si", 0.6256, 0.8781, 0.3855], ["Si", 0.8856, 0.6188, 0.3881], ["Si", 0.0027, 0.2533, 0.3353], ["Si", 0.2477, 0.9957, 0.3373], ["Si", 0.9946, 0.7438, 0.3395], ["Si", 0.2527, 0.5044, 0.339], ["Si", 0.4998, 0.248, 0.3388], ["Si", 0.7462, 0.9974, 0.3389], ["Si", 0.5016, 0.754, 0.34], ["Si", 0.7536, 0.4992, 0.3413], ["Si", 0.125, 0.125, 0.2963], ["Si", 0.375, 0.375, 0.2963], ["Si", 0.125, 0.625, 0.2963], ["Si", 0.375, 0.875, 0.2963], ["Si", 0.625, 0.125, 0.2963], ["Si", 0.875, 0.375, 0.2963], ["Si", 0.625, 0.625, 0.2963], ["Si", 0.875, 0.875, 0.2963], ["Si", 0.0, 0.0, 0.2539], ["Si", 0.25, 0.25, 0.2539], ["Si", 0.0, 0.5, 0.2539], ["Si", 0.25, 0.75, 0.2539], ["Si", 0.5, 0.0, 0.2539], ["Si", 0.75, 0.25, 0.2539], ["Si", 0.5, 0.5, 0.2539], ["Si", 0.75, 0.75, 0.2539], ["Si", 0.125, 0.375, 0.2116], ["Si", 0.375, 0.125, 0.2116], ["Si", 0.125, 0.875, 0.2116], ["Si", 0.375, 0.625, 0.2116], ["Si", 0.625, 0.375, 0.2116], ["Si", 0.875, 0.125, 0.2116], ["Si", 0.625, 0.875, 0.2116], ["Si", 0.875, 0.625, 0.2116], ["Si", 0.0, 0.25, 0.1693], ["Si", 0.25, 0.0, 0.1693], ["Si", 0.0, 0.75, 0.1693], ["Si", 0.25, 0.5, 0.1693], ["Si", 0.5, 0.25, 0.1693], ["Si", 0.75, 0.0, 0.1693], ["Si", 0.5, 0.75, 0.1693], ["Si", 0.75, 0.5, 0.1693], ["Si", 0.125, 0.125, 0.127], ["Si", 0.375, 0.375, 0.127], ["Si", 0.125, 0.625, 0.127], ["Si", 0.375, 0.875, 0.127], ["Si", 0.625, 0.125, 0.127], ["Si", 0.875, 0.375, 0.127], ["Si", 0.625, 0.625, 0.127], ["Si", 0.875, 0.875, 0.127], ["Si", 0.9975, 0.9987, 0.0851], ["Si", 0.2508, 0.2502, 0.0844], ["Si", 0.9964, 0.4999, 0.086], ["Si", 0.2552, 0.7486, 0.0842], ["Si", 0.4998, 0.9976, 0.0838], ["Si", 0.7499, 0.2529, 0.0835], ["Si", 0.4994, 0.4981, 0.0833], ["Si", 0.7478, 0.7579, 0.0852], ["Si", 0.1158, 0.3712, 0.044], ["Si", 0.3747, 0.1219, 0.0418], ["Si", 0.1269, 0.8761, 0.0443], ["Si", 0.3786, 0.6242, 0.0394], ["Si", 0.6254, 0.3766, 0.0392], ["Si", 0.8757, 0.1248, 0.042], ["Si", 0.6247, 0.8757, 0.039], ["Si", 0.8774, 0.6354, 0.0458], ["Si", 0.022, 0.2222, 0.9994], ["Si", 0.2294, 0.0137, 0.0009], ["Si", 0.0268, 0.7309, 0.0029], ["Si", 0.2191, 0.5174, 0.0052], ["Si", 0.5188, 0.2237, 0.9997], ["Si", 0.7315, 0.0262, 0.999], ["Si", 0.5267, 0.7266, 0.9965], ["Si", 0.7402, 0.5318, 0.0043], ["O", 0.4462, 0.6212, 0.6202], ["O", 0.8612, 0.8203, 0.783], ["O", 0.2517, 0.4297, 0.9661], ["O", 0.3373, 0.6863, 0.7979], ["O", 0.1707, 0.0892, 0.6034], ["O", 0.9208, 0.927, 0.6254], ["O", 0.2896, 0.3708, 0.5268], ["O", 0.1269, 0.1276, 0.4303], ["O", 0.7043, 0.6014, 0.6349], ["O", 0.1221, 0.4179, 0.8148], ["O", 0.835, 0.2832, 0.8735], ["O", 0.4884, 0.4126, 0.5841], ["Nb", 0.7719, 0.7273, 0.8314], ["O", 0.3393, 0.8969, 0.4336], ["O", 0.243, 0.3991, 0.6316], ["O", 0.5303, 0.8688, 0.4713], ["O", 0.0343, 0.1933, 0.8423], ["O", 0.9819, 0.7939, 0.9579], ["Ta", 0.2987, 0.0166, 0.5762], ["O", 0.2228, 0.2415, 0.9047], ["O", 0.7529, 0.7613, 0.5653], ["Nb", 0.5518, 0.2307, 0.5863], ["O", 0.4874, 0.8977, 0.7095], ["O", 0.3225, 0.027, 0.8893], ["O", 0.4437, 0.5882, 0.8497], ["O", 0.9078, 0.7107, 0.699], ["O", 0.3577, 0.1622, 0.7522], ["Ta", 0.2084, 0.7197, 0.5271], ["Ta", 0.9577, 0.8257, 0.7367], ["Ta", 0.5908, 0.6948, 0.5961], ["O", 0.8918, 0.4317, 0.6232], ["O", 0.2504, 0.1732, 0.6704], ["O", 0.4448, 0.2635, 0.9578], ["O", 0.9294, 0.4299, 0.5386], ["Ta", 0.914, 0.8184, 0.5792], ["Nb", 0.9585, 0.3399, 0.8353], ["O", 0.1241, 0.6248, 0.9886], ["Nb", 0.1157, 0.4197, 0.528], ["O", 0.526, 0.8086, 0.5559], ["O", 0.8558, 0.829, 0.8751], ["Nb", 0.8615, 0.5765, 0.6545], ["O", 0.3966, 0.9797, 0.6251], ["O", 0.7993, 0.9831, 0.9544], ["O", 0.4667, 0.4178, 0.6858], ["O", 0.0482, 0.7697, 0.5452], ["Nb", 0.5553, 0.5071, 0.8917], ["O", 0.7618, 0.7772, 0.4739], ["O", 0.2627, 0.1765, 0.823], ["Ta", 0.1798, 0.1052, 0.8688], ["O", 0.1259, 0.6715, 0.8272], ["Nb", 0.8887, 0.316, 0.5782], ["O", 0.0751, 0.4625, 0.4715], ["O", 0.4744, 0.4796, 0.4669], ["O", 0.0544, 0.3193, 0.6795], ["Ta", 0.6419, 0.8447, 0.5125], ["O", 0.7172, 0.2906, 0.5778], ["Ta", 0.3419, 0.36, 0.9218], ["O", 0.4717, 0.3602, 0.8785], ["Ta", 0.1292, 0.2501, 0.6344], ["O", 0.7232, 0.9948, 0.6752], ["O", 0.846, 0.1991, 0.703], ["Ta", 0.3752, 0.8755, 0.9127], ["O", 0.9159, 0.1923, 0.5321], ["O", 0.4454, 0.2616, 0.6338], ["O", 0.6268, 0.1262, 0.9845], ["Nb", 0.4041, 0.4542, 0.6346], ["O", 0.2805, 0.3566, 0.7261], ["O", 0.8799, 0.3649, 0.4375], ["Ta", 0.379, 0.1961, 0.4999], ["Nb", 0.9349, 0.3222, 0.7274], ["O", 0.2795, 0.9346, 0.9615], ["Nb", 0.4639, 0.0101, 0.7563], ["O", 0.9475, 0.6761, 0.6177], ["O", 0.958, 0.2683, 0.9558], ["O", 0.6393, 0.6715, 0.8677], ["O", 0.0426, 0.0161, 0.9045], ["O", 0.6303, 0.6217, 0.4341], ["Ta", 0.4629, 0.4809, 0.5249], ["O", 0.5168, 0.2966, 0.5213], ["O", 0.3845, 0.8999, 0.7976], ["O", 0.3523, 0.6172, 0.529], ["O", 0.2557, 0.4883, 0.8859], ["Nb", 0.3842, 0.2472, 0.6965], ["O", 0.0788, 0.2554, 0.7564], ["O", 0.9849, 0.4536, 0.8854], ["O", 0.6412, 0.6321, 0.9851], ["O", 0.1217, 0.8109, 0.7539], ["O", 0.511, 0.1204, 0.6984], ["O", 0.6012, 0.0411, 0.7788], ["Nb", 0.2344, 0.2955, 0.7803], ["O", 0.9635, 0.9794, 0.709], ["O", 0.5915, 0.5804, 0.544], ["O", 0.2741, 0.8542, 0.5565], ["O", 0.1431, 0.5653, 0.5519], ["O", 0.754, 0.1746, 0.4623], ["Nb", 0.8723, 0.3852, 0.9209], ["O", 0.4664, 0.0861, 0.467], ["Nb", 0.2058, 0.811, 0.8074], ["O", 0.5977, 0.8258, 0.6343], ["O", 0.8424, 0.5879, 0.8236], ["O", 0.948, 1.0, 0.4609], ["O", 0.6829, 0.0082, 0.519], ["O", 0.9479, 0.1798, 0.6252], ["Ta", 0.8444, 0.0714, 0.5014], ["O", 0.1271, 0.1191, 0.987], ["O", 0.7091, 0.4501, 0.9068], ["O", 0.8823, 0.4735, 0.7052], ["Ta", 0.4853, 0.7557, 0.8317], ["O", 0.5132, 0.875, 0.8743], ["O", 0.253, 0.095, 0.5222], ["Ta", 0.5419, 0.9754, 0.6591], ["O", 0.6103, 0.1003, 0.6168], ["O", 0.2014, 0.7335, 0.4693], ["Nb", 0.2587, 0.5422, 0.8328], ["O", 0.0873, 0.3141, 0.5779], ["O", 0.6195, 0.7616, 0.7963], ["Nb", 0.8739, 0.054, 0.6649], ["O", 0.896, 0.9499, 0.5422], ["O", 0.341, 0.4239, 0.7998], ["O", 0.461, 0.5173, 0.9371], ["O", 0.4424, 0.1152, 0.5587], ["O", 0.3013, 0.2716, 0.4542], ["O", 0.4737, 0.7832, 0.9531], ["O", 0.8731, 0.3466, 0.7837], ["Ta", 0.9211, 0.9104, 0.9209], ["O", 0.1493, 0.9513, 0.8326], ["O", 0.8386, 0.4845, 0.9695], ["O", 0.2964, 0.7762, 0.8749]]}, "definitions": "The barrier for holes is the channel's valence edge less the insulator's, and that for electrons is the insulator's conduction edge less the channel's. By our own rule, the glass's valence edge passes over one filled level for every 20 anions, which in oxides usually puts it 0.2 to 0.7 eV under the highest, and with nitrogen can put it further. Its conduction edge passes over up to as many empty levels that are spread over fewer than ten atoms.", "run_times": ["r²SCAN and HSE06 on the channel's crystal in our DFT code (8 atoms): 26 s on 16 vCPUs (Intel Xeon).", "melt, quench and vibrations of the glass with PET-MAD, 6 runs (98 atoms): 1,525 to 1,622 s each on 4 vCPUs (AMD EPYC).", "r²SCAN relaxation of the glass in our DFT code, 6 runs (98 atoms): 204 to 607 s each on 16 vCPUs (AMD EPYC, Intel Xeon).", "levels of the glass in our DFT code, once with HSE06 and twice with dielectric-dependent PBE0, 6 runs (98 atoms): 235 to 574 s each on 16 vCPUs (AMD EPYC, Intel Xeon).", "melt and quench of the insulator on the channel with PET-MAD, 10 runs (216 atoms): 1,036 to 6,922 s each on 16 vCPUs (AMD EPYC).", "r²SCAN relaxation of the stack in our DFT code, 10 runs (216 atoms): 163 to 424 s each on 16 vCPUs (AMD EPYC, Intel Xeon)."]}